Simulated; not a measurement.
{"formula": "Hf2TiNi2Pd2As4", "space_group": "Pm", "property": "plasma frequency and Fermi velocity", "method": {"name": "r²SCAN", "program": "The DFT code and BoltzTraP2 26.3.1", "known_error": "In our tests on 28 metals, its plasma frequencies missed the measured ones by 13% in the median and were mostly too high, most of all in the magnets Fe and FeSn, at 1.7 and 2.6 times the measured."}, "notes": ["BoltzTraP2 interpolated the bands from 819 irreducible k-points. The sums over the Fermi surface are at 300 K, without spin–orbit coupling. The plasma frequency is Drude's, unscreened. All electrons are taken to have one mean free path λ, which isn't calculated. Correlations that make electrons heavier are left out."], "caution": "Some of these results are doubtful; see the notes after them.", "structure": {"cell": {"a": 6.422, "b": 3.801, "c": 7.469, "beta": 91.03}, "sites": [["Hf", "1a", 0, 0, 0], ["Hf", "1b", 0.4389, 0.5, 0.5053], ["Ti", "1a", 0.5085, 0, 0.8797], ["Ni", "1b", 0.3385, 0.5, 0.1335], ["Ni", "1b", 0.821, 0.5, 0.7511], ["Pd", "1a", 0.1209, 0, 0.6224], ["Pd", "1a", 0.606, 0, 0.2571], ["As", "1a", 0.205, 0, 0.3003], ["As", "1a", 0.7269, 0, 0.5843], ["As", "1b", 0.2272, 0.5, 0.8293], ["As", "1b", 0.7164, 0.5, 0.0569]], "relaxed_in": "r²SCAN", "starting_structure": "a calculated one from the Open Quantum Materials Database"}, "values": {"plasma_frequency_eV": 1.06, "rms_fermi_velocity_1e5_m_per_s": 2.31, "resistivity_times_mean_free_path_1e-16_ohm_m2": 112, "lowest_plasma_frequency_eV": 0.83, "highest_plasma_frequency_eV": 1.17, "resistivity_times_mean_free_path_along_best_axis_1e-16_ohm_m2": 93.5, "resistivity_times_mean_free_path_along_worst_axis_1e-16_ohm_m2": 177}, "ground_state": {"method": "r²SCAN", "program": "dft", "energy_above_hull_meV_per_atom": 24, "magnetic_order": "none"}, "notes_on_the_results": {"notes": ["The plasma frequency is 1.17 eV along b, 1.16 at 18° from the normal to the bc plane and 0.83 at 18° from c, with a root mean square of 1.06. On their own k-mesh, these sums have 0.13 states per eV and atom at the Fermi level.", "The resistivity times λ is 93.5 × 10⁻¹⁶ Ω m² at 20° from the normal to the bc plane, 94.9 along b and 177 at 20° from c, with a harmonic mean of 112.", "In this method it has few carriers, whose number rests on a slight overlap of the bands, so these figures are only rough."]}, "run_times": {"this_property": ["r²SCAN single point with band energies, 5 runs (11 atoms, 240 k-points): from 24 s (bands at 120 k-points) to 96 s (bands at 819 k-points) on 16 vCPUs (Intel Xeon), summing to 4.7 min.", "BoltzTraP2, band interpolation and Boltzmann transport, 3 runs (11 atoms, 4 bands): from 3 s (120 irreducible k-points) to 4 s (819 irreducible k-points) on 4 vCPUs (Intel Xeon), summing to 10 s.", "Together these used 76 vCPU-minutes."]}}